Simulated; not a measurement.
{"formula": "SrSnO3", "space_group": "Pnma", "property": "point defect", "of": {"defect": "Li on Sr's site"}, "method": {"name": "DD-RSH-CAM supercell at one k-point, with the atoms held where r²SCAN left them after a search in PBEsol, and corrected for its size", "program": "VASP 6.6.1, with our DFT code for the band gap and the permittivities, and pydefect 0.10.1 for the correction", "known_error": "Four deep acceptors' levels were 0.4 to 1.2 eV deeper than measured."}, "notes": ["Charges from +1 to −1 were calculated, in a supercell of 80 atoms whose images lie 11.4 Å apart. There, at one mean-value k-point, away from Γ, VASP relaxed eight defect structures with PBEsol, and then, with r²SCAN, the best at each charge that the defect held. A relaxation stops, often at its first step in the second functional, once it is predicted to gain under 4 meV more in the first or 8 meV in the second, and that gain is counted. One that runs out of steps may have up to 50 meV left. The size correction (after Kumagai and Oba) uses a static permittivity of 14.5 to 17.0 by axis.", "VASP then ran DD-RSH-CAM on three of the defect's structures and on the perfect cell, with the atoms held. Those are the states that were stable in r²SCAN or might become so, and the hybrid hasn't tested any other charge. The valence-band top is the perfect cell's highest level, moved by r²SCAN's step from its k-point to the true top, and the gap of 4.9 eV is DD-RSH-CAM's by our DFT code. These values leave out spin–orbit coupling, which hardly changes the ground state's gap. DD-RSH-CAM's share of exact exchange falls from 100% at short range to 25% at long range, which is the inverse of the crystal's electronic permittivity, and is half way between at 0.3 Å.", "The remaining notes are on the crystal's structure and ground state.", "The gap in r²SCAN is typically 20 to 30% too narrow, by our tests."], "caution": "Some of these results are doubtful; see the notes after them.", "structure": {"cell": {"a": 5.73, "b": 8.087, "c": 5.721}, "sites": [["Sr", "4c", 0.0268, 0.25, 0.4944], ["Sn", "4a", 0, 0, 0], ["O", "4c", 0.4865, 0.25, 0.5673], ["O", "8d", 0.2178, 0.5354, 0.7174]], "relaxed_in": "r²SCAN", "starting_structure": "a measured one from the Crystallography Open Database"}, "values": {"host_band_gap_eV": 4.85, "stable_charges": [1, 0, -1], "transition_levels": [{"charges": "+1/0", "above_valence_band_eV": 1.53, "below_conduction_band_eV": 3.32}, {"charges": "0/-1", "above_valence_band_eV": 1.65, "below_conduction_band_eV": 3.2}]}, "ground_state": {"method": "r²SCAN", "program": "our DFT code", "energy_above_hull_meV_per_atom": 0, "magnetic_order": "none"}, "notes_on_the_results": {"notes": ["As the Fermi level rises through the gap, the defect's charge goes from +1 to 0, then −1. (+1/0) lies 1.53 eV above the valence-band top and 3.32 eV below the conduction-band bottom. (0/−1) lies 1.65 eV above the valence-band top and 3.20 eV below the conduction-band bottom.", "Counting from the valence-band top, the study from r²SCAN's energies, in HSE06's gap of 3.5 eV, has (+1/0) unsettled at 0.25 eV; (0/−1) at 0.75 eV. That puts (0/−1) 2.78 eV below HSE06's conduction-band bottom. That study's energy at a charge of 0 isn't plain r²SCAN's, whose self-interaction tends to spread a carrier. The trapped hole's energy is taken from its orbital, as calculated in the same structure without that carrier.", "At a charge of −1, it has 4 O at 2.13 to 2.24 Å, where Sr had 8 O at 2.52 to 2.86 Å (of which 5 O are now 3.37 to 3.69 Å away), and lies 0.9 Å off the site. At a charge of 0, with one unpaired electron and 85% of the atoms' spin on one O, it has 4 O at 2.04 to 2.38 Å, where Sr had 8 O at 2.52 to 2.86 Å (of which 5 O are now 3.43 to 3.70 Å away), and lies 0.9 Å off the site. At a charge of +1, it has 4 O at 2.01 to 3.00 Å, where Sr had 8 O at 2.52 to 2.86 Å (of which 4 O are now 3.19 to 3.60 Å away), and lies 0.7 Å off the site, and one O atom has moved 1.4 Å off its site.", "At a charge of +1, DD-RSH-CAM leaves a force of 1.1 eV/Å, net of any in the perfect cell, on an atom, so that state might gain up to some tenths of an eV by relaxing. With self-interaction taken out, the study in r²SCAN traps a hole 0.75 eV from the valence-band top, at a charge of 0. Methods can differ by half an eV or more on such a carrier, even on one structure.", "Places off the site weren't searched at a charge of −1, and so small an ion may lie lower at one. This Li has no valence electron left to give once the defect's charge is −1, so at +1 the further holes are on the host's atoms, some of which may have formed a new bond. Only the nearest neighbours are listed, so longer bonds may be left out.", "The charge 0 is stable by only 0.06 eV, which is within this method's error, so it may not be stable at all. In the study in r²SCAN, the last hole at a charge of +1 is bound hardly more deeply, if at all, than one that traps itself in the perfect crystal, which gains 0.37 eV with its self-interaction avoided. So it may belong or pass to the host, and that charge may not be stable. In our tests on nine oxides of Zn, Cd or main-group metals, DD-RSH-CAM's gap was always wider than the measured one, by 0.7 eV on average. So this gap may be too wide, and levels may lie nearer one edge or both than is given."]}, "run_times": {"this_property": ["Our DFT code, r²SCAN DFPT permittivity and Born charges with their ground state (20 atoms, 72 k-points, further k-points of its own for the field's response): 45 s on 16 vCPUs (Intel Xeon).", "Our DFT code, RPA@r²SCAN dielectric matrix at one q-point with its ground state (20 atoms, 2 k-points, 1,106 empty bands, 150 eV screening cutoff): 18 s on 16 vCPUs (AMD EPYC).", "Our DFT code, DD-RSH-CAM single point (20 atoms, 32 k-points): 34 s on 16 vCPUs (AMD EPYC).", "Our DFT code, r²SCAN single point (20 atoms, 36 k-points): 25 s on 4 vCPUs (Intel Xeon Platinum 8259CL).", "Our DFT code, HSE06 single point (20 atoms, 32 k-points): 49 s on 16 vCPUs (AMD EPYC).", "Our DFT code, r²SCAN single point with band energies (20 atoms, 64 k-points, bands at 4 k-points): 11 s on 16 vCPUs (AMD EPYC).", "Our DFT code, r²SCAN DFPT Γ-point phonons, permittivity and Born charges with their ground state (20 atoms, 72 k-points, further k-points of its own for the field's response): 73 s on 16 vCPUs (Intel Xeon).", "pydefect, finite-size charge corrections, 17 runs: 2 to 3 s each on 4 vCPUs, summing to 36 s.", "Its runs, timed or not, include those on the perfect crystal, and the semilocal search for the defect's structures."]}}